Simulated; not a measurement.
{"material": "Ag(111) on ZrO₂(001) (tetragonal zirconia structure)", "family": "metal films on oxides and halides", "design": {"metal": "Ag(111)", "substrate": "t-ZrO2(001)"}, "interface": "Ag(111) on ZrO₂(001) (tetragonal zirconia structure)", "metal_structure": "fcc", "model": "A clean film on a clean face, at 0 K. It is strained to a common cell with at least six of its atoms to a layer, and never to a smaller one or a multiple of that, even where the two lattices match, so it usually meets the face at many different sites. The work of adhesion is the work to part them, or twice the metal's surface energy if that is less. The contact angle follows from it by the Young–Dupré equation.", "method": "r²SCAN+rVV10 with PAW at 450 eV, in the DFT code. The learned potential PET-MAD searched for the face's reconstruction and the film's placing, and DFT relaxed the lowest that it found, with the ceramic's lower half held and the film's outer layers rigid. There is no dipole correction. Each material's crystal and surface energy, and an insulator's band edges, were calculated once beforehand, and aren't among this design's timed runs.", "check_against_measurements": {"summary": "The work of adhesion was compared with published wetting, mostly read at second hand (Harding 1970, Ogino 1973, Li 1992, Gladkikh 2015, and others). Nearly all is of liquid drops, whose works were divided by 0.78, the median ratio of the liquids' measured tensions to the calculated surface energies. On 46 pairs, changes were 0.73 J/m² off, against 0.84 for predicting none, but changes of substrate alone were no better than predicting none, and Fe, Co and Ni on silica came out about 1 J/m² too low. So the least change is supported only for a change of metal. A single contact angle, fitted to all pairs, does better, at 0.60. Pairs that reacted in the laboratory were left out, though some are allowed here, such as Ti on MgO. The angle was not scored, and the height and the barrier are unchecked. Three pairs that were found later, on Y₂O₃ and BaTiO₃, were missed by 0.4 to 0.6 J/m², and leave those figures nearly as they are. Only 16 of the listed crystals were compared, so the rest are unchecked, as are films of Sb, Bi and compounds.", "properties": {"work of adhesion": {"bar": "missed, with an error in a change of 0.73 J/m² where at most 0.45 was allowed, and 73% of signs right where 80% were needed", "least_change_taken_as_resolved": "0.8 J/m²"}}, "failed": {"a work of adhesion's change between two substrates": "an error in a change of 0.68 J/m², against a bar of 0.45 and 0.60 for predicting no change"}}, "work_of_adhesion_J_per_m2": 0.63, "work_to_part_J_per_m2": 0.63, "work_to_part_before_sides_relax_J_per_m2": 0.64, "work_to_part_by_PET_MAD_J_per_m2": 0.48, "contact_angle_degrees": 119, "metal_surface_energy_J_per_m2": 1.24, "ceramic_surface_energy_mean_of_both_faces_J_per_m2": 1.67, "first_layer_above_highest_ceramic_atom_angstrom": 2.36, "first_layer_to_nearest_ceramic_atom": {"Ag–O": {"least_angstrom": 2.38, "mean_angstrom": 2.78}, "Ag–Zr": {"least_angstrom": 3.53, "mean_angstrom": 3.62}}, "area_angstrom2": 64.6, "film_principal_strains": [0.0182, -0.0203], "angle_as_laid_between_film_shortest_in_plane_bond_and_face_shortest_repeat_degrees": 15.9, "k_mesh": [5, 2, 1], "electron_barrier_with_HSE06_edges_eV": 1.0, "ceramic_HSE06_gap_on_its_mesh_eV": 5.71, "barrier_range_over_the_middle_atoms_eV": 0.22, "barrier_definition": "The bulk's HSE06 conduction edge, lined up on the electrostatic potential at the slab's middle atoms, less the slab's r²SCAN+rVV10 Fermi level. The range is the span of those atoms' line-ups. That span is between single sites of a thin, relaxed slab, and isn't the mean's error. In 101 test designs the innermost atoms alone moved the mean by at most about 0.25 eV.", "bulk_HSE06_and_r2SCAN_edges_seconds_on_16_CPUs": 43, "structure_relaxed_by_PET_MAD": {"cell_angstrom": [[3.593, 3.593, 0.0], [-7.187, 10.78, 0.0], [0.0, 0.0, 30.343]], "elements": ["O", "O", "O", "O", "O", "Zr", "Zr", "Zr", "Zr", "Zr", "O", "O", "O", "O", "O", "O", "O", "O", "O", "O", "Zr", "Zr", "Zr", "Zr", "Zr", "O", "O", "O", "O", "O", "O", "O", "O", "O", "O", "Zr", "Zr", "Zr", "Zr", "Zr", "O", "O", "O", "O", "O", "O", "O", "O", "O", "O", "Zr", "Zr", "Zr", "Zr", "Zr", "O", "O", "O", "O", "O", "Ag", "Ag", "Ag", "Ag", "Ag", "Ag", "Ag", "Ag", "Ag", "Ag", "Ag", "Ag", "Ag", "Ag", "Ag", "Ag", "Ag", "Ag", "Ag", "Ag", "Ag", "Ag", "Ag", "Ag", "Ag", "Ag", "Ag", "Ag", "Ag", "Ag", "Ag", "Ag", "Ag", "Ag", "Ag", "Ag"], "positions_angstrom": [[-1.832, 7.185, 5.5], [-1.832, 10.779, 5.5], [-5.426, 10.779, 5.5], [1.761, 3.592, 5.5], [-1.832, 3.592, 5.5], [-3.631, 7.185, 6.444], [-3.631, 10.779, 6.444], [3.556, 3.592, 6.444], [-0.037, 3.592, 6.444], [-0.037, 7.185, 6.444], [-3.624, 8.982, 7.387], [-3.624, 12.576, 7.387], [-0.031, 1.795, 7.387], [-0.031, 5.389, 7.387], [-0.031, 8.982, 7.387], [-1.818, 7.186, 8.101], [-1.818, 10.779, 8.101], [-5.412, 10.779, 8.101], [1.775, 3.592, 8.101], [-1.818, 3.592, 8.101], [-1.796, 8.983, 9.085], [-5.389, 8.983, 9.085], [-5.389, 12.576, 9.085], [1.798, 5.389, 9.085], [-1.796, 5.389, 9.085], [-3.594, 8.984, 10.118], [-3.594, 12.577, 10.118], [-0.0, 1.797, 10.118], [-0.0, 5.39, 10.118], [-3.594, 5.39, 10.118], [-1.808, 7.185, 10.769], [-1.806, 10.78, 10.768], [-5.4, 10.777, 10.769], [1.786, 3.592, 10.771], [-1.806, 3.592, 10.766], [-3.592, 7.173, 11.717], [-3.591, 10.768, 11.714], [-3.592, 14.356, 11.716], [0.0, 3.578, 11.717], [0.003, 7.172, 11.712], [-3.771, 8.973, 12.734], [-3.781, 12.562, 12.73], [-0.183, 1.78, 12.735], [-0.18, 5.379, 12.729], [-0.185, 8.967, 12.731], [-2.018, 7.172, 13.489], [-1.996, 10.768, 13.485], [-5.606, 10.765, 13.492], [1.58, 3.577, 13.49], [-1.997, 3.579, 13.482], [-1.92, 8.971, 14.37], [-5.506, 8.97, 14.38], [1.666, 1.782, 14.38], [1.678, 5.376, 14.369], [-1.921, 5.376, 14.374], [-3.727, 9.0, 15.362], [-3.726, 12.561, 15.341], [-0.139, 1.785, 15.367], [-0.136, 5.403, 15.343], [-0.132, 8.949, 15.352], [2.398, 6.501, 17.756], [5.197, 7.293, 17.786], [4.389, 4.494, 17.739], [0.389, 8.497, 17.712], [3.198, 9.281, 17.701], [-1.592, 10.504, 17.787], [1.208, 11.286, 17.785], [-0.012, 16.071, 17.701], [-0.795, 13.279, 17.712], [3.554, 7.663, 20.123], [2.76, 4.867, 20.137], [5.554, 5.654, 20.109], [1.56, 9.64, 20.088], [0.749, 6.857, 20.077], [-0.434, 11.659, 20.14], [2.363, 12.452, 20.131], [-2.441, 13.636, 20.069], [0.349, 14.447, 20.1], [4.718, 8.82, 22.49], [3.919, 6.026, 22.49], [3.121, 3.231, 22.49], [2.721, 10.817, 22.49], [1.923, 8.022, 22.49], [0.725, 12.813, 22.49], [-0.074, 10.018, 22.49], [-1.272, 14.81, 22.49], [-2.07, 12.015, 22.49], [2.322, 6.425, 24.843], [5.117, 7.223, 24.843], [4.318, 4.428, 24.843], [0.326, 8.421, 24.843], [3.121, 9.22, 24.843], [-1.671, 10.418, 24.843], [1.124, 11.216, 24.843], [-0.074, 16.007, 24.843], [-0.872, 13.212, 24.843]]}, "structure_relaxed_by_DFT": {"cell_angstrom": [[3.593, 3.593, 0.0], [-7.187, 10.78, 0.0], [0.0, 0.0, 30.343]], "elements": ["O", "O", "O", "O", "O", "Zr", "Zr", "Zr", "Zr", "Zr", "O", "O", "O", "O", "O", "O", "O", "O", "O", "O", "Zr", "Zr", "Zr", "Zr", "Zr", "O", "O", "O", "O", "O", "O", "O", "O", "O", "O", "Zr", "Zr", "Zr", "Zr", "Zr", "O", "O", "O", "O", "O", "O", "O", "O", "O", "O", "Zr", "Zr", "Zr", "Zr", "Zr", "O", "O", "O", "O", "O", "Ag", "Ag", "Ag", "Ag", "Ag", "Ag", "Ag", "Ag", "Ag", "Ag", "Ag", "Ag", "Ag", "Ag", "Ag", "Ag", "Ag", "Ag", "Ag", "Ag", "Ag", "Ag", "Ag", "Ag", "Ag", "Ag", "Ag", "Ag", "Ag", "Ag", "Ag", "Ag", "Ag", "Ag", "Ag", "Ag"], "positions_angstrom": [[-1.832, 7.185, 5.5], [-1.832, 10.779, 5.5], [-5.426, 10.779, 5.5], [1.761, 3.592, 5.5], [-1.832, 3.592, 5.5], [-3.631, 7.185, 6.444], [-3.631, 10.779, 6.444], [3.556, 3.592, 6.444], [-0.037, 3.592, 6.444], [-0.037, 7.185, 6.444], [-3.624, 8.982, 7.387], [-3.624, 12.576, 7.387], [-0.031, 1.795, 7.387], [-0.031, 5.389, 7.387], [-0.031, 8.982, 7.387], [-1.818, 7.186, 8.101], [-1.818, 10.779, 8.101], [-5.412, 10.779, 8.101], [1.775, 3.592, 8.101], [-1.818, 3.592, 8.101], [-1.796, 8.983, 9.085], [-5.389, 8.983, 9.085], [-5.389, 12.576, 9.085], [1.798, 5.389, 9.085], [-1.796, 5.389, 9.085], [-3.594, 8.984, 10.118], [-3.594, 12.577, 10.118], [0.0, 1.797, 10.118], [0.0, 5.39, 10.118], [-3.594, 5.39, 10.118], [-1.802, 7.189, 10.737], [-1.802, 10.779, 10.738], [-5.395, 10.781, 10.733], [1.791, 3.594, 10.738], [-1.802, 3.592, 10.735], [-3.592, 7.186, 11.734], [-3.594, 10.778, 11.732], [-3.59, 14.373, 11.731], [-0.0, 3.593, 11.734], [0.002, 7.186, 11.731], [-3.675, 8.982, 12.71], [-3.659, 12.576, 12.698], [-0.066, 1.795, 12.712], [-0.085, 5.39, 12.701], [-0.054, 8.982, 12.705], [-1.886, 7.196, 13.445], [-1.88, 10.77, 13.444], [-5.475, 10.781, 13.436], [1.708, 3.595, 13.444], [-1.877, 3.582, 13.44], [-1.871, 8.982, 14.393], [-5.456, 8.981, 14.366], [1.719, 1.795, 14.374], [1.735, 5.387, 14.385], [-1.866, 5.388, 14.361], [-3.676, 8.994, 15.315], [-3.666, 12.571, 15.282], [-0.069, 1.779, 15.323], [-0.074, 5.395, 15.291], [-0.065, 8.962, 15.299], [2.376, 6.517, 17.7], [5.174, 7.307, 17.733], [4.372, 4.505, 17.666], [0.375, 8.504, 17.653], [3.178, 9.302, 17.66], [-1.617, 10.507, 17.727], [1.186, 11.296, 17.71], [-0.023, 16.086, 17.662], [-0.814, 13.295, 17.662], [3.548, 7.669, 20.042], [2.757, 4.875, 20.045], [5.546, 5.664, 20.023], [1.552, 9.655, 20.007], [0.746, 6.869, 20.008], [-0.44, 11.664, 20.047], [2.356, 12.459, 20.038], [-2.442, 13.652, 19.996], [0.347, 14.455, 20.027], [4.732, 8.81, 22.371], [3.933, 6.015, 22.371], [3.135, 3.22, 22.371], [2.735, 10.806, 22.371], [1.937, 8.011, 22.371], [0.739, 12.802, 22.371], [-0.06, 10.007, 22.371], [-1.257, 14.799, 22.371], [-2.056, 12.004, 22.371], [2.336, 6.414, 24.724], [5.131, 7.212, 24.724], [4.332, 4.418, 24.724], [0.34, 8.41, 24.724], [3.135, 9.209, 24.724], [-1.657, 10.407, 24.724], [1.138, 11.205, 24.724], [-0.06, 15.996, 24.724], [-0.858, 13.202, 24.724]]}, "run_times": ["search of a film's placings with PET-MAD (96 atoms): 93 s on 16 vCPUs (Intel Xeon).", "r²SCAN+rVV10 relaxation of a slab, 5 runs (36 to 96 atoms): 43 to 253 s each on 16 vCPUs (AMD EPYC, Intel Xeon).", "r²SCAN+rVV10 levels of a slab (96 atoms): 81 s on 16 vCPUs (Intel Xeon)."]}